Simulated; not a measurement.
{"formula": "MnAlGe", "space_group": "Cm", "property": "plasma frequency and Fermi velocity", "method": {"name": "r²SCAN", "program": "The DFT code and BoltzTraP2 26.3.1", "known_error": "In our tests on 28 metals, its plasma frequencies missed the measured ones by 13% in the median and were mostly too high, most of all in the magnets Fe and FeSn, at 1.7 and 2.6 times the measured."}, "notes": ["BoltzTraP2 interpolated the bands from 757 irreducible k-points. The sums over the Fermi surface are at 300 K, without spin–orbit coupling. The plasma frequency is Drude's, unscreened. All electrons are taken to have one mean free path λ, which isn't calculated. Correlations that make electrons heavier are left out.", "These are the figures of the magnetic order that is given, and can change much with that order.", "The remaining notes are on the crystal's structure and ground state.", "The crystal's structure is within 0.1 Å of space group Imm2.", "r²SCAN can give a metal moments that are too large, or that the real one lacks, and can choose the wrong order."], "caution": "The crystal's structure or ground state is in some doubt; see the notes after the results.", "values": {"plasma_frequency_eV": 3.92, "rms_fermi_velocity_1e5_m_per_s": 5.38, "resistivity_times_mean_free_path_1e-16_ohm_m2": 18.2, "lowest_plasma_frequency_eV": 2.4, "highest_plasma_frequency_eV": 5.62, "resistivity_times_mean_free_path_along_best_axis_1e-16_ohm_m2": 9.44, "resistivity_times_mean_free_path_along_worst_axis_1e-16_ohm_m2": 41.7}, "structure": {"cell": {"a": 8.858, "b": 3.008, "c": 3.466, "beta": 112.6}, "sites": [["Mn", "2a", 0, 0, 0], ["Al", "2a", 0.3338, 0, 0.3321], ["Ge", "2a", 0.659, 0, 0.6604]], "relaxed_in": "r²SCAN", "starting_structure": "a guess, made by putting other elements into another crystal's structure, and relaxing or resizing it with learned potentials"}, "ground_state": {"method": "r²SCAN", "program": "dft", "energy_above_hull_meV_per_atom": 146, "magnetic_order": "antiferromagnetic"}, "notes_on_the_results": {"notes": ["The plasma frequency is 5.62 eV along b, 2.95 along c and 2.40 normal to the bc plane, with a root mean square of 3.92. On their own k-mesh, these sums have 0.29 states per eV and atom at the Fermi level.", "The resistivity times λ is 9.44 × 10⁻¹⁶ Ω m² along b, 28.9 at 5° from c and 41.7 at 5° from the normal to the bc plane, with a harmonic mean of 18.2.", "The remaining notes are on the crystal's structure and ground state.", "The crystal's relaxation began in space group I4mm with 3 atoms in the primitive cell, and didn't keep that symmetry.", "Another structure of this formula, a measured one (COD 9008318) in space group P4/nmm, lies 126 meV per atom below the crystal."]}, "run_times": {"this_property": ["r²SCAN single point with band energies, 3 runs (6 atoms, 1,152 k-points, spin-polarised): from 17 s (bands at 262 k-points) to 32 s (bands at 757 k-points) on 16 vCPUs (AMD EPYC), summing to 73 s.", "BoltzTraP2, band interpolation and Boltzmann transport, 2 runs (6 atoms, 8 bands): 7 s (262 irreducible k-points) and 9 s (757 irreducible k-points) on 4 vCPUs (Intel Xeon).", "Together these used 21 vCPU-minutes."]}}